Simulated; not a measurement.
{"formula": "Ba2Mg2As2O", "space_group": "P6_3/mmc", "property": "band gap under pressure", "method": {"name": "r²SCAN+rVV10, from cells of slightly less and more volume with the shape and atoms relaxed, at 0 K", "program": "dft", "known_error": "In our tests of r²SCAN on nine mostly stiff crystals without moments, the gap's dE/d ln V was on average 1.0 eV from the measured one and its dE/dP 7 meV per GPa, though a soft crystal's error per GPa can be many times that."}, "notes": ["The remaining notes are on the crystal's structure and ground state.", "The gap in r²SCAN+rVV10 is typically 20 to 30% too narrow, by our tests."], "structure": {"cell": {"a": 4.533, "c": 19.442}, "sites": [["Ba", "2a", 0, 0, 0], ["Ba", "2b", 0, 0, 0.25], ["Mg", "4f", "1/3", "2/3", 0.1472], ["As", "4f", "1/3", "2/3", 0.6104], ["O", "2c", "1/3", "2/3", 0.25]], "relaxed_in": "r²SCAN+rVV10", "starting_structure": "a calculated one from the Open Quantum Materials Database"}, "values": {"gap_slope_with_pressure_meV_per_GPa": -30.2, "gap_slope_with_log_volume_eV": 1.63, "least_direct_gap_slope_with_log_volume_eV": 1.37, "hydrostatic_bulk_modulus_GPa": 54.1}, "ground_state": {"method": "r²SCAN+rVV10", "program": "dft", "energy_above_hull_meV_per_atom": 67, "band_gap_eV": 1.45, "magnetic_order": "none"}, "notes_on_the_results": {"notes": ["With 2% less and more volume (steps of 0.02 in ln V), and the shape and atoms relaxed, the pressure changes by +1.13 and −1.04 GPa, which is a bulk modulus of 54.1 GPa. Each 1% of volume changes a by 0.30% and c by 0.40%.", "The r²SCAN+rVV10 gap changes by −34 meV when squeezed and by +31 meV when stretched, so dE/d ln V is 1.63 eV and dE/dP is −30.2 meV per GPa.", "The least direct gap changes by −29 meV when squeezed and by +26 meV when stretched, so its dE/d ln V is 1.37 eV and its dE/dP is −25.4 meV per GPa."]}, "run_times": {"this_property": ["r²SCAN+rVV10 relaxation in a fixed cell, 5 runs (14 atoms, 128 k-points): from 7 s to 12 s (both of those: 2 steps) on 16 vCPUs, summing to 47 s.", "r²SCAN+rVV10 single point with band energies (14 atoms, 50 k-points, bands at 26 k-points): 14 s on 4 vCPUs (AMD EPYC).", "r²SCAN+rVV10 single point with band energies, 2 runs (14 atoms, 50 k-points, bands at 26 k-points): 6 to 8 s each on 16 vCPUs (AMD EPYC).", "Together these used 17 vCPU-minutes."]}}